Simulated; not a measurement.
{"formula": "CsTlCoI4", "space_group": "P2_1/m", "property": "magnetic ground state among collinear orders", "method": {"name": "r²SCAN+U+rVV10 (U = 2.3 eV on Co)", "program": "dft", "known_error": "On oxides and halides with a U in our tests, it told rightly whether a magnet has a net moment or is an antiferromagnet in 158 of 184, missed measured ordered moments by 0.3 μB on average, and gave an order to 10 of 11 that really have none. Its competing phases and elements may have used any of our builds. Put on one zero, their energies agreed within 0.13 meV per atom in nine of ten, but about one magnetic run in fifty ended in another state."}, "notes": ["The moments are spins alone, and a site's is that within a sphere whose radius is about 0.4 of its atom's shortest bond.", "A label such as I1 counts that element's sites, in the structure's order.", "The values with spin–orbit coupling rest on a further run, with no atom moved and the spins started along c. All the others leave it out.", "In our tests on five chlorides and bromides, the gap in r²SCAN with a U was up to 1.5 eV too narrow.", "With spin–orbit coupling a gap in r²SCAN+U+rVV10 is usually too narrow, so it needn't be nearer the real one than the gap without."], "caution": "Some of these results are doubtful; see the notes after them.", "structure": {"cell": {"a": 7.688, "b": 7.934, "c": 10.156, "beta": 108.97}, "sites": [["Cs", "2e", 0.198, 0.25, 0.0361], ["Tl", "2e", 0.2792, 0.25, 0.5783], ["Co", "2e", 0.7973, 0.25, 0.2249], ["I", "2e", 0.5777, 0.25, 0.3729], ["I", "2e", 0.6471, 0.25, 0.9518], ["I", "4f", 0.023, 0.5039, 0.2992]], "relaxed_in": "r²SCAN+U+rVV10 (U = 2.3 eV on Co)", "starting_structure": "a calculated one from the Alexandria database"}, "values": {"magnetic_order": "antiferromagnetic", "kind_of_order_is_decided_in_this_method": true, "net_moment_μB_per_formula_unit": 0.0, "site_moments_μB": {"Co": [2.58, -2.58], "I1": [0.03, -0.03], "I2": [0.03, -0.03], "I3": [0.04, -0.04]}, "with_spin_orbit": {"sizes_of_spin_moments_μB": {"Co": 2.57}}, "without_it_on_the_same_k_points": {"sizes_of_spin_moments_μB": {"Co": 2.58}}, "list_of_orders": [{"order": "the ground state's order (spins opposed in half of the Co–Co pairs at 6.63 Å, half at 6.74 Å and half at 7.45 Å)", "energy_meV_per_magnetic_atom": -2.6}, {"order": "spins opposed in all of the Co–Co pairs at 6.63 Å, all at 6.74 Å and all at 7.45 Å", "energy_meV_per_magnetic_atom": -1.6}, {"order": "spins opposed in none of the Co–Co pairs at 6.63 Å, all at 6.74 Å and all at 7.45 Å", "energy_meV_per_magnetic_atom": -1.3}, {"order": "spins opposed in none of the Co–Co pairs at 6.63 Å, none at 6.74 Å and all at 7.45 Å", "energy_meV_per_magnetic_atom": -1.0}, {"order": "parallel spins", "energy_meV_per_magnetic_atom": 0}]}, "ground_state": {"method": "r²SCAN+U+rVV10", "program": "dft", "energy_above_hull_meV_per_atom": 14}, "notes_on_the_results": {"notes": ["By their coarse meshes of k-points, the list's energies can be several meV off.", "The crystal's relaxation moved far from the starting structure.", "Spins are opposed in half of the Co–Co pairs at 6.63 Å and in half at 6.74 Å. The spins form alternating (110) layers, 5.4 Å apart. With its spins parallel, the net moment is 3.00 μB per formula unit, which counts the spin outside the spheres too.", "This is the lowest state found from 15 collinear starts. The list's distances and energies, per Co, are from rougher runs with fewer k-points, on the structure relaxed from parallel spins. With the full k-points, and relaxed only where that promised a gain, this state lies 2.5 meV per Co below parallel spins. Relaxing this order promised next to no gain, so its structure is the one to which the parallel start relaxed. The list leaves out further states, from −0.9 up.", "The electrons with a U may settle in several states, and this is the lowest that a search found in this cell.", "The ground state's band edges weren't searched for again with spin–orbit coupling, so its gap with that may be too wide."]}}